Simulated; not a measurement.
{"formula": "CdCl2·2H2O", "space_group": "C2/m", "property": "refractive index and optical absorption", "method": {"name": "r²SCAN+rVV10 by independent particles, moved to HSE06's gap, without excitons, local fields, phonons or spin–orbit coupling", "program": "dft", "known_error": "In our tests on 54 crystals with direct gaps over 1.2 eV, it missed the refractive index measured below the gap by 3% on average, while Abbe numbers were about a quarter too high, and absorption near the edge was often only half the measured."}, "notes": ["Local fields would lower the index and the absorption most for light polarised perpendicular to its chains.", "The remaining notes are on the crystal's structure and ground state.", "The gap in r²SCAN+rVV10 is typically 20 to 30% too narrow, by our tests."], "values": {"refractive_index_at_long_wavelengths": 1.66, "electronic_permittivity": 2.77, "refractive_index_at_589_nm": 1.68, "refractive_index_at_589_nm_by_polarisation": {"along b": 1.64, "at 40° from a": 1.67, "at 47° from c": 1.74}, "birefringence_at_long_wavelengths": 0.09, "birefringence_at_589_nm": 0.096, "abbe_number": 47, "onset_of_direct_absorption_at_1_per_μm_eV": 5.79, "onset_above_band_gap_eV": 0.56, "onset_of_direct_absorption_at_10_per_μm_eV": 6.41, "direct_absorption_at_589_nm_per_μm": 0, "efficiency_of_an_ideal_solar_cell_0.5_μm_thick_by_direct_absorption_percent": 0.0}, "structure": {"cell": {"a": 7.264, "b": 9.011, "c": 3.762, "beta": 97.33}, "sites": [["Cd", "2a", 0, 0, 0], ["O", "4g", 0, 0.2523, 0], ["H", "8j", 0.0805, 0.3165, 0.159], ["Cl", "4i", 0.2526, 0, 0.5566]], "relaxed_in": "r²SCAN+rVV10", "starting_structure": "a calculated one from the Open Quantum Materials Database"}, "ground_state": {"method": "r²SCAN+rVV10", "program": "dft", "energy_above_hull_meV_per_atom": 8, "magnetic_order": "none"}, "notes_on_the_results": {"notes": ["Every transition is moved up by 0.85 eV, which makes the least direct gap 5.27 eV, as in HSE06. The band gap in HSE06 is 5.23 eV, and without phonons nothing is absorbed between the two.", "The transition across r²SCAN+rVV10's least direct gap, at Γ, is forbidden or nearly so: its Kane energy 2|p|²/m is under 0.01 eV. The first transition at that point whose mean Kane energy is 1 eV or more lies 0.50 eV higher.", "Direct absorption that is under 1 per μm, but can still matter in a thick piece, begins at the least direct gap of 5.27 eV.", "Some polarisation reaches 1 per μm at 5.76 eV, and at 6.06 eV all of them do, a spread of 0.31 eV. The first polarisation lies at 19° from a and the last at 36° from c, 81° apart.", "Up to 12 eV, the mean ε₂, smoothed by 0.1 eV, has peaks of 2.0 at 7.6 eV, 4.2 at 9.2 eV and 3.2 at 10.8 eV.", "The onsets share the error of HSE06's gap. In our tests on crystals other than halides to which it gave 4 to 6 eV, HSE06 missed 14 measured band gaps by 0.4 eV on average, nearly always too narrow, and 28 edges of absorption by as much, either way."]}, "run_times": {"this_property": ["HSE06 single point with band energies (9 atoms, 45 k-points, bands at 6 k-points): 14 s on 16 vCPUs (Intel Xeon).", "r²SCAN+rVV10 single point with independent-particle optics (9 atoms, 144 k-points, 72-point k-mesh for the optics, 53 bands, k·p interpolation between the k-points): 69 s on 4 vCPUs (Intel Xeon).", "r²SCAN+rVV10 single point with independent-particle optics (9 atoms, 144 k-points, 1 k-point for the optics, 16 empty bands): 19 s on 4 vCPUs (Intel Xeon).", "Together these used 9.6 vCPU-minutes."]}}